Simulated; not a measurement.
{"formula": "Ca2BN2H", "space_group": "Pnma", "property": "infrared spectrum", "method": {"name": "r²SCAN, from the harmonic vibrations at Γ and the Born charges", "program": "dft", "known_error": "In our tests of r²SCAN on 200 measured infrared and Raman lines of 41 crystals, half of the frequencies were within 1.6% and nine in ten within 7%, soft ones worst, but no intensity was compared with a measurement."}, "notes": ["By symmetry, the optical modes are 12Ag + 6B1g + 12B2g + 6B3g, seen in Raman spectra alone; 11B1u + 5B2u + 11B3u, seen in infrared spectra alone; and 6Au, seen in neither.", "Only a few kinds of bond are examined in naming a mode's motion, so it may also stretch others.", "The lines are at their harmonic, transverse frequencies. Stability away from Γ wasn't calculated. Intensities are areas, averaged over directions and for a mole of the formula as it's written. A relative one has the largest as 100, and is null where symmetry forbids the line. Brackets give the direction of the field that is absorbed. Only the main shares of the kinetic energy are given.", "The remaining notes are on the crystal's structure and ground state.", "The gap in r²SCAN is typically 20 to 30% too narrow, by our tests."], "values": {"infrared_active_lines": 27, "strongest_line_cm-1": 1752, "its_intensity_km_per_mol": 1369, "total_intensity_km_per_mol": 6669, "highest_polar_longitudinal_frequency_cm-1": 1811, "lines": [{"frequency_cm-1": 50, "symmetry": "Au", "relative_intensity": null, "raman_active": false, "kinetic_energy": "Ca 63%, N 36%"}, {"frequency_cm-1": 92, "symmetry": "B2g", "relative_intensity": null, "raman_active": true, "kinetic_energy": "Ca 73%, N 26%"}, {"frequency_cm-1": 108, "symmetry": "B1g", "relative_intensity": null, "raman_active": true, "kinetic_energy": "Ca 75%, N 24%"}, {"frequency_cm-1": 110, "symmetry": "Ag", "relative_intensity": null, "raman_active": true, "kinetic_energy": "Ca 70%, N 20%"}, {"frequency_cm-1": 116, "symmetry": "B1u (∥ c)", "relative_intensity": 0, "raman_active": false, "kinetic_energy": "Ca 83%, N 16%"}, {"frequency_cm-1": 130, "symmetry": "B3u (∥ a)", "relative_intensity": 0, "raman_active": false, "kinetic_energy": "Ca 72%, N 25%"}, {"frequency_cm-1": 130, "symmetry": "B3g", "relative_intensity": null, "raman_active": true, "kinetic_energy": "Ca 79%, N 16%"}, {"frequency_cm-1": 139, "symmetry": "Au", "relative_intensity": null, "raman_active": false, "kinetic_energy": "Ca 88%"}, {"frequency_cm-1": 148, "symmetry": "B3g", "relative_intensity": null, "raman_active": true, "kinetic_energy": "Ca 75%, N 24%"}, {"frequency_cm-1": 152, "symmetry": "B1g", "relative_intensity": null, "raman_active": true, "kinetic_energy": "Ca 75%, N 17%"}, {"frequency_cm-1": 158, "symmetry": "B2u (∥ b)", "relative_intensity": 0, "raman_active": false, "kinetic_energy": "Ca 91%"}, {"frequency_cm-1": 159, "symmetry": "Ag", "relative_intensity": null, "raman_active": true, "kinetic_energy": "Ca 46%, N 38%, B 16%"}, {"frequency_cm-1": 165, "symmetry": "B3u (∥ a)", "relative_intensity": 2, "raman_active": false, "kinetic_energy": "Ca 84%"}, {"frequency_cm-1": 171, "symmetry": "Ag", "relative_intensity": null, "raman_active": true, "kinetic_energy": "Ca 96%"}, {"frequency_cm-1": 182, "symmetry": "B1u (∥ c)", "relative_intensity": 1, "raman_active": false, "kinetic_energy": "Ca 82%"}, {"frequency_cm-1": 199, "symmetry": "B2g", "relative_intensity": null, "raman_active": true, "kinetic_energy": "Ca 88%"}, {"frequency_cm-1": 217, "symmetry": "B3u (∥ a)", "relative_intensity": 2, "raman_active": false, "kinetic_energy": "Ca 81%"}, {"frequency_cm-1": 224, "symmetry": "B2g", "relative_intensity": null, "raman_active": true, "kinetic_energy": "Ca 82%"}, {"frequency_cm-1": 230, "symmetry": "B2u (∥ b)", "relative_intensity": 16, "raman_active": false, "kinetic_energy": "N 77%", "motion": "turns BN₂ groups"}, {"frequency_cm-1": 235, "symmetry": "B3g", "relative_intensity": null, "raman_active": true, "kinetic_energy": "N 70%, Ca 19%"}, {"frequency_cm-1": 235, "symmetry": "Au", "relative_intensity": null, "raman_active": false, "kinetic_energy": "N 65%, Ca 23%"}, {"frequency_cm-1": 237, "symmetry": "B1g", "relative_intensity": null, "raman_active": true, "kinetic_energy": "N 72%, Ca 19%"}, {"frequency_cm-1": 238, "symmetry": "B1u (∥ c)", "relative_intensity": 22, "raman_active": false, "kinetic_energy": "N 43%, Ca 42%", "motion": "shifts BN₂ groups"}, {"frequency_cm-1": 244, "symmetry": "B2g", "relative_intensity": null, "raman_active": true, "kinetic_energy": "Ca 73%, N 21%"}, {"frequency_cm-1": 260, "symmetry": "Ag", "relative_intensity": null, "raman_active": true, "kinetic_energy": "Ca 64%, N 32%"}, {"frequency_cm-1": 261, "symmetry": "B1u (∥ c)", "relative_intensity": 1, "raman_active": false, "kinetic_energy": "Ca 64%, N 28%"}, {"frequency_cm-1": 272, "symmetry": "Ag", "relative_intensity": null, "raman_active": true, "kinetic_energy": "Ca 67%, N 24%"}, {"frequency_cm-1": 274, "symmetry": "B2g", "relative_intensity": null, "raman_active": true, "kinetic_energy": "N 71%, Ca 21%"}, {"frequency_cm-1": 289, "symmetry": "B3u (∥ a)", "relative_intensity": 32, "raman_active": false, "kinetic_energy": "Ca 58%, N 33%"}, {"frequency_cm-1": 302, "symmetry": "Au", "relative_intensity": null, "raman_active": false, "kinetic_energy": "N 64%, Ca 24%"}, {"frequency_cm-1": 304, "symmetry": "Ag", "relative_intensity": null, "raman_active": true, "kinetic_energy": "N 52%, Ca 35%", "motion": "shifts BN₂ groups"}, {"frequency_cm-1": 305, "symmetry": "B3g", "relative_intensity": null, "raman_active": true, "kinetic_energy": "N 64%, Ca 26%"}, {"frequency_cm-1": 306, "symmetry": "B2u (∥ b)", "relative_intensity": 26, "raman_active": false, "kinetic_energy": "N 66%, Ca 26%"}, {"frequency_cm-1": 307, "symmetry": "B1g", "relative_intensity": null, "raman_active": true, "kinetic_energy": "N 61%, Ca 30%"}, {"frequency_cm-1": 313, "symmetry": "B1u (∥ c)", "relative_intensity": 20, "raman_active": false, "kinetic_energy": "N 52%, Ca 34%", "motion": "shifts BN₂ groups"}, {"frequency_cm-1": 324, "symmetry": "B3u (∥ a)", "relative_intensity": 11, "raman_active": false, "kinetic_energy": "N 61%, B 25%", "motion": "shifts BN₂ groups"}, {"frequency_cm-1": 340, "symmetry": "B2g", "relative_intensity": null, "raman_active": true, "kinetic_energy": "N 45%, Ca 38%, B 16%"}, {"frequency_cm-1": 353, "symmetry": "B1u (∥ c)", "relative_intensity": 10, "raman_active": false, "kinetic_energy": "N 70%, Ca 25%", "motion": "turns BN₂ groups"}, {"frequency_cm-1": 357, "symmetry": "Ag", "relative_intensity": null, "raman_active": true, "kinetic_energy": "N 76%, Ca 22%", "motion": "turns BN₂ groups"}, {"frequency_cm-1": 373, "symmetry": "B3u (∥ a)", "relative_intensity": 3, "raman_active": false, "kinetic_energy": "N 74%, Ca 20%", "motion": "turns BN₂ groups"}, {"frequency_cm-1": 391, "symmetry": "B2g", "relative_intensity": null, "raman_active": true, "kinetic_energy": "N 48%, B 31%, Ca 21%", "motion": "shifts BN₂ groups"}, {"frequency_cm-1": 603, "symmetry": "B2u (∥ b)", "relative_intensity": 8, "raman_active": false, "kinetic_energy": "B 75%, N 25%", "motion": "bends BN₂ groups"}, {"frequency_cm-1": 604, "symmetry": "B1g", "relative_intensity": null, "raman_active": true, "kinetic_energy": "B 74%, N 25%", "motion": "bends BN₂ groups"}, {"frequency_cm-1": 605, "symmetry": "Au", "relative_intensity": null, "raman_active": false, "kinetic_energy": "B 73%, N 26%", "motion": "bends BN₂ groups"}, {"frequency_cm-1": 605, "symmetry": "B3g", "relative_intensity": null, "raman_active": true, "kinetic_energy": "B 73%, N 26%", "motion": "bends BN₂ groups"}, {"frequency_cm-1": 609, "symmetry": "B1u (∥ c)", "relative_intensity": 10, "raman_active": false, "kinetic_energy": "B 71%, N 23%", "motion": "bends BN₂ groups"}, {"frequency_cm-1": 613, "symmetry": "Ag", "relative_intensity": null, "raman_active": true, "kinetic_energy": "B 73%, N 25%", "motion": "bends BN₂ groups"}, {"frequency_cm-1": 613, "symmetry": "B3u (∥ a)", "relative_intensity": 8, "raman_active": false, "kinetic_energy": "B 72%, N 26%", "motion": "bends BN₂ groups"}, {"frequency_cm-1": 631, "symmetry": "B2g", "relative_intensity": null, "raman_active": true, "kinetic_energy": "B 61%, N 37%", "motion": "bends BN₂ groups"}, {"frequency_cm-1": 751, "symmetry": "B1u (∥ c)", "relative_intensity": 52, "raman_active": false, "kinetic_energy": "H 92%"}, {"frequency_cm-1": 783, "symmetry": "B3u (∥ a)", "relative_intensity": 4, "raman_active": false, "kinetic_energy": "H 95%"}, {"frequency_cm-1": 787, "symmetry": "B2u (∥ b)", "relative_intensity": 64, "raman_active": false, "kinetic_energy": "H 98%"}, {"frequency_cm-1": 789, "symmetry": "Au", "relative_intensity": null, "raman_active": false, "kinetic_energy": "H 99%"}, {"frequency_cm-1": 867, "symmetry": "Ag", "relative_intensity": null, "raman_active": true, "kinetic_energy": "H 98%"}, {"frequency_cm-1": 873, "symmetry": "B2g", "relative_intensity": null, "raman_active": true, "kinetic_energy": "H 99%"}, {"frequency_cm-1": 877, "symmetry": "B1g", "relative_intensity": null, "raman_active": true, "kinetic_energy": "H 99%"}, {"frequency_cm-1": 878, "symmetry": "B3g", "relative_intensity": null, "raman_active": true, "kinetic_energy": "H 100%"}, {"frequency_cm-1": 893, "symmetry": "Ag", "relative_intensity": null, "raman_active": true, "kinetic_energy": "H 99%"}, {"frequency_cm-1": 902, "symmetry": "B2g", "relative_intensity": null, "raman_active": true, "kinetic_energy": "H 99%"}, {"frequency_cm-1": 940, "symmetry": "B3u (∥ a)", "relative_intensity": 48, "raman_active": false, "kinetic_energy": "H 96%"}, {"frequency_cm-1": 985, "symmetry": "B1u (∥ c)", "relative_intensity": 1, "raman_active": false, "kinetic_energy": "H 95%"}, {"frequency_cm-1": 1086, "symmetry": "B2g", "relative_intensity": null, "raman_active": true, "kinetic_energy": "N 98%", "motion": "stretches B–N symmetrically"}, {"frequency_cm-1": 1088, "symmetry": "B3u (∥ a)", "relative_intensity": 0, "raman_active": false, "kinetic_energy": "N 98%", "motion": "stretches B–N symmetrically"}, {"frequency_cm-1": 1089, "symmetry": "Ag", "relative_intensity": null, "raman_active": true, "kinetic_energy": "N 100%", "motion": "stretches B–N symmetrically"}, {"frequency_cm-1": 1089, "symmetry": "B1u (∥ c)", "relative_intensity": 0, "raman_active": false, "kinetic_energy": "N 97%", "motion": "stretches B–N symmetrically"}, {"frequency_cm-1": 1739, "symmetry": "Ag", "relative_intensity": null, "raman_active": true, "kinetic_energy": "B 73%, N 27%", "motion": "stretches B–N antisymmetrically"}, {"frequency_cm-1": 1752, "symmetry": "B1u (∥ c)", "relative_intensity": 100, "raman_active": false, "kinetic_energy": "B 72%, N 28%", "motion": "stretches B–N antisymmetrically"}, {"frequency_cm-1": 1768, "symmetry": "B3u (∥ a)", "relative_intensity": 44, "raman_active": false, "kinetic_energy": "B 71%, N 29%", "motion": "stretches B–N antisymmetrically"}, {"frequency_cm-1": 1818, "symmetry": "B2g", "relative_intensity": null, "raman_active": true, "kinetic_energy": "B 69%, N 30%", "motion": "stretches B–N antisymmetrically"}]}, "structure": {"cell": {"a": 9.158, "b": 3.654, "c": 9.953}, "sites": [["Ca", "4c", 0.0264, 0.25, 0.1557], ["Ca", "4c", 0.1768, 0.25, 0.5241], ["B", "4c", 0.2344, 0.25, 0.8236], ["N", "4c", 0.1525, 0.25, 0.9359], ["N", "4c", 0.321, 0.25, 0.7171], ["H", "4c", 0.4592, 0.25, 0.104]], "relaxed_in": "r²SCAN", "starting_structure": "a measured one from the Crystallography Open Database"}, "ground_state": {"method": "r²SCAN", "program": "dft", "energy_above_hull_meV_per_atom": 0, "magnetic_order": "none"}, "notes_on_the_results": {"notes": ["The Born charges, as means over directions and each element's atoms, are 2.32 for Ca, 0.87 for B, −2.28 for N and −0.96 for H. A line's dipole needn't follow from the mean Born charges, since their principal values run from −0.21 to 3.00 for B and from −3.25 to −1.72 for N."]}, "run_times": {"this_property": ["r²SCAN DFPT Γ-point phonons, permittivity and Born charges with their ground state (24 atoms, 32 k-points, further k-points of its own for the field's response): 94 s on 16 vCPUs (Intel Xeon)."]}}